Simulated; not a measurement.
{"material": "A free film of monoclinic (P2₁/c) ZrO2 with (110) faces, 4 layers of cations thick, at its crystal's own lattice, bare", "series": ["A free film of monoclinic (P2₁/c) ZrO2 with (110) faces, at its crystal's own lattice, bare. What changes is the thickness.", "A free film of a compound in the phase monoclinic (P2₁/c) with (110) faces, 4 layers of cations thick, at its crystal's own lattice, bare. What changes is the compound.", "A free film of ZrO2 with faces that come from the fluorite cube's {110}, 4 layers of cations thick, at its crystal's own lattice, bare. What changes is the phase and its face."], "method": "Plane-wave PAW DFT in VASP 6.6.1, with static nuclei and a 600 eV cutoff, on a neutral periodic film of Zr8O16 with 14 Å of vacuum and a dipole correction. It was cut from the crystal's r²SCAN+rVV10 structure (indexed on a cell of 5.130, 5.234 and 5.291 Å at 90.0°, 99.1° and 90.0°), with a face of 5.291 × 7.328 Å at 96.4°. Energies are on a 2×1 k-mesh that is shifted off Γ. Levels are on a 2×2 one with Γ, which can miss a band's edge, and so are HSE06's energies, as differences from r²SCAN+rVV10's. One-shot HSE06 is HSE06's energy and levels on r²SCAN+rVV10's orbitals, without self-consistency. There is no vibrational energy, substrate or electrode. The learned potential PET-MAD, with an electrostatic term of ours, relaxed 242 arrangements of a face on 1 cut between the layers of cations, with the inside held, and then 10 whole films. It also relaxed 4 starts made from the forms that like films take at another thickness or strain, in a smaller cell or in a like compound. With steps from PET-MAD, r²SCAN+rVV10 relaxed 1 structure. No larger cell was searched, and no other phase unless this film or a like one fell into it. Every atom was free, with no symmetry. The other functionals' values are single points on that structure and on its crystal's. By our own marks, a film keeps its phase if at most a twentieth of its middle layers' bonds break, as few are new, and as vectors they lie within 0.42 Å of the crystal's on average. A bond that moves by over 1.2 Å counts as broken.", "known_errors": ["r²SCAN+rVV10's bare surface energies, as means over Wulff shapes, against 17 measured on oxides, nearly all by calorimetry on powders: 28% off on average (our mark is 25%), and 7 are too large in size; the changes between them are 79% off (mark 50%), and 37 of 49 go the right way. This missed our marks. The measurements disagree too: monoclinic ZrO2 has 3.45 J/m² by its heat of solution (Radha et al., 2009), and 1.93 by that of adsorbing water (Drazin and Castro, 2015).", "r²SCAN+rVV10's shifts of the outer atoms, against 18 from diffraction on TiO2, Al2O3, MgO and ZnO: 64% off on average (our mark is 40%), and 12 are too large in size; 16 of 18 have the right sign. This missed our marks.", "The crystals' ionisation energies in HSE06, one-shot or self-consistent, against 9 from photoemission on oxides and GaN: 7% off on average (our mark is 10%), and 3 are too large in size; the changes between them are 71% off (mark 50%), and 24 of 27 go the right way. This missed our marks.", "A search with twice the effort, from another seed, found a lower form, by over 0.02 J/m², in 0 of 40 bare films that keep their phase. The largest gain was 0.00 J/m², or 0% of their mean surface energy.", "The records give the forms so found, but a film with no such start may have missed as much.", "In PBEsol, Quantum ESPRESSO's energies for each area differ from VASP's by 1.1% on average, in 82 of our bare films.", "On average over the 319 of our bare ZrO2 films that had both, one-shot HSE06 differs from self-consistent HSE06 by 0.2% in the energy for each area, +0.05 eV (+0.6%) in the ionisation energy and +0.12 eV (+2.4%) in the gap."], "thickness_at_the_crystal's_density_nm": 0.73, "r²SCAN+rVV10_phase": "Of the 34 bonds that its middle has as cut, it has broken 0, and it has made 0 new. As vectors they lie 0.34 Å from the crystal's. The coordination there is 6.3. So it keeps its phase.", "energies": {"about": "The film's energy over that of its crystal, for the area of its two faces, so it's their mean.", "surface_energy_J_per_m2": {"r²SCAN+rVV10": 1.634, "r²SCAN": 1.424, "PBEsol": 1.309, "LDA": 1.506, "one-shot HSE06": 1.309, "HSE06": 1.307, "spread_as_percent_of_the_main_value": 20}, "the_compound's_usual_phase": "monoclinic (P2₁/c)", "the_film's_energy_over_that_phase's_crystal_meV_per_cation": {"r²SCAN+rVV10": 982.8, "r²SCAN": 856.0, "PBEsol": 787.3, "LDA": 905.7, "one-shot HSE06": 787.0, "HSE06": 786.0}}, "r²SCAN+rVV10_stress": {"about": "The film's stress beyond its crystal's, as the mean of its two faces. It's positive where a face would shrink, and x is along the cell's first axis.", "surface_stress_N_per_m": {"xx": -2.35, "yy": 2.2, "xy": -0.18}}, "levels_eV": {"the_top's_vacuum_over_the_bottom's": {"r²SCAN+rVV10": 0.0, "r²SCAN": 0.0, "PBEsol": 0.0, "LDA": 0.0, "HSE06": 0.0}, "about_the_edges": "Against the vacuum beside each face. The film's own edges are its last filled and first empty levels, wherever in the film they lie. The crystal's edges are those of the bulk, placed by the mean potential at the middle layers' cations, so they leave out surface states and confinement.", "the_film's_own_edges": {"r²SCAN+rVV10": {"top": {"ionisation_energy": 6.21, "electron_affinity": 1.97}, "bottom": {"ionisation_energy": 6.21, "electron_affinity": 1.97}, "gap": 4.24}, "one-shot HSE06": {"top": {"ionisation_energy": 6.96, "electron_affinity": 1.55}, "bottom": {"ionisation_energy": 6.96, "electron_affinity": 1.55}, "gap": 5.41}, "HSE06": {"top": {"ionisation_energy": 6.9, "electron_affinity": 1.62}, "bottom": {"ionisation_energy": 6.9, "electron_affinity": 1.62}, "gap": 5.28}}, "the_crystal's_edges": {"r²SCAN+rVV10": {"top": {"ionisation_energy": 6.16, "electron_affinity": 2.01}, "bottom": {"ionisation_energy": 6.16, "electron_affinity": 2.01}, "gap": 4.15}, "one-shot HSE06": {"top": {"ionisation_energy": 6.89, "electron_affinity": 1.58}, "bottom": {"ionisation_energy": 6.89, "electron_affinity": 1.58}, "gap": 5.31}, "HSE06": {"top": {"ionisation_energy": 6.82, "electron_affinity": 1.6}, "bottom": {"ionisation_energy": 6.82, "electron_affinity": 1.61}, "gap": 5.22}}}, "r²SCAN+rVV10_structure": {"about": "Coordinations are Hoppe's effective ones, with their weighted bond lengths. An anion's charge is Bader's, with its hydrogens'. A face's anions are those down to 1.2 Å under its outer layer of cations.", "space_group_within_0.05_A": "P-1", "its_cut_leaves_two_like_faces": true, "the_crystal": {"coordination": 6.7, "bond_A": 2.143, "bader_charge_e": 2.67, "anions": ["4 O on 3 cations at 2.10 Å, -1.31 e", "4 O on 4 cations at 2.21 Å, -1.36 e"]}, "layers_of_cations_from_the_top": {"coordination": [5.3, 6.3, 6.3, 5.3], "bond_A": [2.079, 2.126, 2.126, 2.079], "bader_charge_e": [2.59, 2.64, 2.64, 2.59]}, "spacings_between_them_A": [1.188, 2.435, 1.189], "their_changes_from_the_crystal's_percent": [-21.8, 14.9, -21.8], "each_face's_anions_and_any_foreign_ones_inside": {"top": ["1 O on 2 cations at 1.99 Å, -1.25 e", "4 O on 3 cations at 2.11 Å, -1.31 e"], "bottom": ["1 O on 2 cations at 1.99 Å, -1.25 e", "4 O on 3 cations at 2.11 Å, -1.31 e"]}, "cell_A": [[5.291, 0.0, 0.0], [-0.814, 7.283, 0.0], [0.0, 0.0, 19.7]], "fractional_positions": {"O": "0.5317 0.5507 0.6447; 0.0584 0.5566 0.6433; 0.6385 0.9690 0.6392; 0.1619 0.0419 0.6309; 0.9428 0.2903 0.5630; 0.4540 0.3331 0.5431; 0.0495 0.7749 0.5415; 0.5497 0.7665 0.5342; 0.6549 0.0688 0.4658; 0.1551 0.0604 0.4584; 0.7507 0.5022 0.4569; 0.2619 0.5451 0.4370; 0.0428 0.7935 0.3690; 0.5662 0.8662 0.3608; 0.1461 0.2788 0.3567; 0.6728 0.2847 0.3553", "Zr": "0.2497 0.3262 0.6247; 0.3280 0.7889 0.6195; 0.7796 0.5369 0.5651; 0.8509 0.0057 0.5585; 0.3537 0.8297 0.4415; 0.4249 0.2985 0.4349; 0.8765 0.0464 0.3804; 0.9549 0.5091 0.3753"}}, "run_times": ["a crystal's r²SCAN+rVV10 relaxation in VASP, with steps from PET-MAD, 10 runs (12 to 24 atoms): 274 to 1,537 s each on 16 vCPUs (AMD EPYC, Intel Xeon).", "a search of the faces with the learned potential PET-MAD, 2 runs (24 atoms): 84 to 158 s each on 16 vCPUs (AMD EPYC, Intel Xeon).", "a film's r²SCAN+rVV10 relaxation in VASP, with steps from PET-MAD (24 atoms): 294 s on 8 vCPUs (Intel Xeon).", "relaxations with the learned potential PET-MAD, 2 runs (24 atoms): 21 to 23 s each on 8 vCPUs (AMD EPYC).", "a film's single points in VASP, in r²SCAN+rVV10, r²SCAN, PBEsol and the LDA, with Bader's charges by critic2 (24 atoms): 552 s on 8 vCPUs (Intel Xeon).", "a film's one-shot HSE06 single point in VASP, after one in r²SCAN+rVV10 (24 atoms): 229 s on 16 vCPUs (Intel Xeon).", "a film's HSE06 single point in VASP, after one in r²SCAN+rVV10 (24 atoms): 1,344 s on 16 vCPUs (Intel Xeon).", "a crystal's single points in VASP, in r²SCAN+rVV10, r²SCAN, PBEsol and the LDA, with Bader's charges by critic2 (12 atoms): 163 s on 8 vCPUs (Intel Xeon).", "a crystal's one-shot HSE06 single point in VASP, after one in r²SCAN+rVV10, 2 runs (12 atoms): 160 to 197 s each on 8 vCPUs (AMD EPYC, Intel Xeon).", "a crystal's HSE06 single point in VASP, after one in r²SCAN+rVV10, 2 runs (12 atoms): 1,028 to 1,148 s each on 32 vCPUs (AMD EPYC).", "a crystal's single points in VASP, in r²SCAN+rVV10, r²SCAN, PBEsol and the LDA, with Bader's charges by critic2 (12 atoms): 179 s on 16 vCPUs (AMD EPYC).", "a crystal's r²SCAN+rVV10 relaxation in VASP, with steps from PET-MAD, 2 runs (12 atoms): 330 to 446 s each on 8 vCPUs (Intel Xeon)."]}